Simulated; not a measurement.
{"material": "amorphous Ca₀.₇Si₀.₃O₁.₁₁N₀.₁₂ on InP", "family": "amorphous insulators on silicon, germanium and other cubic channels", "design": {"channel": "InP", "host": "Ca", "guest": "Si", "share": 0.3, "nitrogen": 0.1}, "what": "one cell of amorphous Ca₀.₇Si₀.₃O₁.₁₁N₀.₁₂", "formula": "Ca35N6O56Si15", "method": "Quenched from the melt with the learned potential PET-MAD, which also gave the vibrations, and relaxed with its cell in r²SCAN (our DFT code). The gap with vibrations is from one snapshot, so its difference from the gap at rest is noisy. A gap is at Γ. It passes over one filled level for every 20 anions, and up to as many empty ones that are spread over fewer than ten atoms. Our DFT code is version 0.2.0, and VASP is version 6.6.1, in our patched build r10. PET-MAD gives forces in two ways, as the gradient of its energy and by a quicker direct prediction, which needn't agree with it. This cell was quenched with the gradient, and the glasses in the method's own check against measurements with the direct forces. The optical permittivity is from r²SCAN in VASP.", "check_against_measurements": {"summary": "This method failed its check, against internal photoemission from one group on 12 channels and photoemission from seven groups on silicon. Between channels, a change in the insulator's conduction edge over the channel's valence edge was 0.68 eV off (root mean square), where 0.5 was allowed and predicting no change gives 0.70. A change of insulator was 0.69 eV off for electrons, against 0.64, and 0.87 for holes, against 0.92. Without silica, both were about twice as far off as predicting no change. Against internal photoemission, the conduction edges of insulators other than silica lay 0.5 eV too low on silicon, on average, and 0.5 eV too high on germanium. Barriers for holes were 0.7 eV too high on average, and Al₂O₃'s and HfO₂'s on silicon 0.9 to 2.3 eV too high. Nine of the alloy channels weren't compared, SiGe among them. The channel's gap, which the barrier for electrons subtracts, is unchecked, as are the density, the permittivity and the bonds.", "properties": {}}, "caveats": ["By our own rule, a cell is partly crystallised if its cations' strongest Bragg peak is over half a perfect crystal's. Glassy ones have 0.15 to 0.4 of it, and some lie between.", "The hybrid's gaps of these glasses can miss those of real films by about 2 eV either way. Silica's is 9.9 eV against a measured 8.9 (Afanas'ev and Stesmans, 2000)."], "quench_ps": 13.8, "partly_crystallised": false, "density_g_cm3": 2.859, "optical_permittivity_zz": 2.994, "gap_ev": {"r2scan": 3.162, "hse06": 4.01, "dielectric_dependent_pbe0": 5.403, "dielectric_dependent_pbe0_with_vibrations": 5.203}, "cations": {"Ca": {"anions_around": 5.714, "median_bond_angstrom": 2.388}, "Si": {"anions_around": 4.0, "median_bond_angstrom": 1.646}}, "largest_force_left_ev_angstrom": 0.021, "structure_from_learned_potential": {"lattice_angstrom": [[11.733, 0.0, 0.0], [0.0, 11.733, 0.0], [0.0, 0.0, 11.733]], "sites_fractional": [["O", 0.9011, 0.2889, 0.8067], ["O", 0.1693, 0.2508, 0.5588], ["O", 0.6389, 0.1303, 0.0977], ["Ca", 0.2955, 0.8334, 0.3982], ["O", 0.153, 0.7775, 0.2806], ["Ca", 0.7255, 0.0519, 0.4007], ["Ca", 0.5377, 0.4213, 0.6889], ["O", 0.1873, 0.5329, 0.4852], ["Si", 0.5306, 0.9497, 0.5681], ["Si", 0.3213, 0.391, 0.2077], ["Si", 0.256, 0.5978, 0.6014], ["O", 0.6754, 0.4017, 0.8218], ["N", 0.8255, 0.1382, 0.2229], ["O", 0.5955, 0.0488, 0.892], ["O", 0.9848, 0.6494, 0.8986], ["Ca", 0.3087, 0.5768, 0.8502], ["Ca", 0.4738, 0.7144, 0.604], ["Si", 0.9116, 0.3136, 0.9427], ["O", 0.6704, 0.9484, 0.5486], ["Ca", 0.0143, 0.8141, 0.15], ["O", 0.9203, 0.8054, 0.4834], ["Ca", 0.467, 0.108, 0.748], ["Ca", 0.2734, 0.2954, 0.9475], ["Ca", 0.5157, 0.234, 0.2556], ["O", 0.0247, 0.0029, 0.2257], ["O", 0.236, 0.3115, 0.1337], ["O", 0.0266, 0.2571, 0.9913], ["O", 0.158, 0.4903, 0.9602], ["Ca", 0.0449, 0.6655, 0.5767], ["Si", 0.9565, 0.1118, 0.2839], ["N", 0.4735, 0.0833, 0.5415], ["O", 0.7298, 0.6969, 0.4456], ["Ca", 0.7301, 0.1862, 0.8026], ["O", 0.6748, 0.5068, 0.5686], ["N", 0.386, 0.5409, 0.6275], ["O", 0.3906, 0.4073, 0.8427], ["Ca", 0.0104, 0.172, 0.6209], ["O", 0.5139, 0.6898, 0.1775], ["Ca", 0.8255, 0.8875, 0.643], ["N", 0.6553, 0.5749, 0.0451], ["O", 0.9047, 0.7003, 0.284], ["Ca", 0.3183, 0.7052, 0.1379], ["O", 0.1811, 0.7137, 0.9831], ["O", 0.467, 0.216, 0.976], ["O", 0.7274, 0.5009, 0.3419], ["Ca", 0.7681, 0.8909, 0.8978], ["Ca", 0.8238, 0.4118, 0.6621], ["Ca", 0.4654, 0.8744, 0.8926], ["Ca", 0.1863, 0.1222, 0.1678], ["N", 0.4851, 0.9023, 0.698], ["O", 0.461, 0.0034, 0.0642], ["O", 0.5374, 0.5973, 0.408], ["Ca", 0.7683, 0.5458, 0.8972], ["O", 0.5696, 0.9864, 0.2625], ["Ca", 0.3006, 0.1553, 0.4516], ["Ca", 0.0768, 0.3562, 0.4319], ["O", 0.3448, 0.3245, 0.3282], ["O", 0.9364, 0.9027, 0.9919], ["Si", 0.5426, 0.2109, 0.5373], ["Si", 0.5713, 0.6914, 0.0478], ["O", 0.3787, 0.8684, 0.2254], ["O", 0.1726, 0.5587, 0.7073], ["Si", 0.7524, 0.2144, 0.1264], ["Si", 0.2168, 0.0654, 0.8485], ["Ca", 0.0604, 0.3882, 0.1274], ["Ca", 0.2752, 0.9196, 0.6439], ["O", 0.2731, 0.5198, 0.231], ["O", 0.8904, 0.4345, 0.0029], ["O", 0.696, 0.329, 0.1759], ["O", 0.6119, 0.2265, 0.6584], ["O", 0.476, 0.8564, 0.4742], ["Si", 0.9223, 0.6842, 0.7774], ["O", 0.3701, 0.0969, 0.2486], ["Ca", 0.0947, 0.8485, 0.8712], ["O", 0.8077, 0.2226, 0.9955], ["Ca", 0.581, 0.5124, 0.2154], ["O", 0.7671, 0.8707, 0.3168], ["O", 0.2123, 0.9869, 0.4746], ["Si", 0.0896, 0.6063, 0.9862], ["O", 0.9147, 0.3153, 0.5292], ["O", 0.6352, 0.8176, 0.0254], ["O", 0.2846, 0.9433, 0.8427], ["Si", 0.669, 0.5681, 0.4472], ["Ca", 0.1, 0.5982, 0.302], ["O", 0.9948, 0.7868, 0.7197], ["N", 0.2514, 0.7401, 0.5764], ["Ca", 0.8481, 0.5425, 0.1774], ["O", 0.0317, 0.6055, 0.1118], ["Ca", 0.3846, 0.4741, 0.4421], ["O", 0.0484, 0.2163, 0.2785], ["O", 0.4411, 0.3088, 0.5467], ["O", 0.287, 0.1707, 0.7905], ["O", 0.7947, 0.7319, 0.8015], ["O", 0.9139, 0.5756, 0.6952], ["Ca", 0.2757, 0.3543, 0.6755], ["Ca", 0.9728, 0.0799, 0.9211], ["Ca", 0.8146, 0.3313, 0.3662], ["Ca", 0.5732, 0.7932, 0.3286], ["O", 0.9722, 0.446, 0.2908], ["Ca", 0.7253, 0.9503, 0.1512], ["O", 0.9275, 0.0742, 0.4176], ["Si", 0.5372, 0.1045, 0.0035], ["O", 0.6246, 0.2273, 0.4236], ["O", 0.4534, 0.6918, 0.9642], ["Si", 0.442, 0.9867, 0.2062], ["Si", 0.8344, 0.7672, 0.3808], ["Ca", 0.5424, 0.4002, 0.966], ["O", 0.185, 0.0924, 0.9797], ["O", 0.8359, 0.026, 0.7777], ["Ca", 0.0566, 0.9215, 0.4014], ["O", 0.4472, 0.3953, 0.1477], ["O", 0.0995, 0.0391, 0.7763]]}, "structure_after_r2scan": {"lattice_angstrom": [[11.607, -0.118, -0.423], [-0.118, 11.963, 0.245], [-0.423, 0.245, 11.75]], "sites_fractional": [["O", 0.9032, 0.2844, 0.8363], ["O", 0.1642, 0.2389, 0.5615], ["O", 0.6689, 0.0924, 0.1042], ["Ca", 0.2977, 0.8344, 0.4068], ["O", 0.1364, 0.7815, 0.3137], ["Ca", 0.6999, 0.0433, 0.3986], ["Ca", 0.5489, 0.4091, 0.6759], ["O", 0.1957, 0.5145, 0.4771], ["Si", 0.5245, 0.9401, 0.5701], ["Si", 0.3313, 0.4196, 0.1661], ["Si", 0.2685, 0.5732, 0.5949], ["O", 0.6959, 0.4088, 0.8102], ["N", 0.8281, 0.1615, 0.2555], ["O", 0.5854, 0.0569, 0.8946], ["O", 0.9792, 0.6842, 0.9071], ["Ca", 0.3293, 0.5441, 0.861], ["Ca", 0.4733, 0.708, 0.6149], ["Si", 0.9006, 0.3166, 0.9696], ["O", 0.6663, 0.9527, 0.5632], ["Ca", 0.0296, 0.8182, 0.1595], ["O", 0.9175, 0.7883, 0.4882], ["Ca", 0.4562, 0.0878, 0.7367], ["Ca", 0.3221, 0.2752, 0.9583], ["Ca", 0.5014, 0.2073, 0.2534], ["O", 0.9891, 0.0001, 0.2452], ["O", 0.2399, 0.3202, 0.1293], ["O", 0.0072, 0.2536, 0.0408], ["O", 0.1684, 0.5471, 0.9698], ["Ca", 0.0569, 0.657, 0.588], ["Si", 0.9539, 0.1104, 0.3184], ["N", 0.4628, 0.0689, 0.533], ["O", 0.7245, 0.687, 0.4323], ["Ca", 0.7247, 0.1925, 0.8005], ["O", 0.689, 0.484, 0.5463], ["N", 0.4036, 0.5255, 0.6135], ["O", 0.4171, 0.3811, 0.8306], ["Ca", 0.0026, 0.1608, 0.6125], ["O", 0.5317, 0.6877, 0.16], ["Ca", 0.8406, 0.9117, 0.6298], ["N", 0.6586, 0.5675, 0.0292], ["O", 0.8864, 0.7211, 0.2703], ["Ca", 0.3371, 0.6941, 0.116], ["O", 0.163, 0.7641, 0.0191], ["O", 0.4921, 0.2093, 0.0279], ["O", 0.7285, 0.4997, 0.3259], ["Ca", 0.7537, 0.9074, 0.8819], ["Ca", 0.8422, 0.4189, 0.6729], ["Ca", 0.4617, 0.871, 0.8955], ["Ca", 0.1514, 0.1468, 0.1545], ["N", 0.4766, 0.8929, 0.6991], ["O", 0.4591, 0.9918, 0.0652], ["O", 0.5354, 0.5825, 0.3861], ["Ca", 0.7805, 0.5602, 0.89], ["O", 0.5419, 0.0049, 0.2766], ["Ca", 0.2687, 0.1342, 0.4576], ["Ca", 0.0662, 0.3542, 0.4364], ["O", 0.4249, 0.3734, 0.2661], ["O", 0.9227, 0.9326, 0.0036], ["Si", 0.5271, 0.1972, 0.5304], ["Si", 0.5786, 0.6838, 0.0298], ["O", 0.3772, 0.8529, 0.2256], ["O", 0.1914, 0.5204, 0.6985], ["Si", 0.7435, 0.21, 0.1437], ["Si", 0.2148, 0.0727, 0.8438], ["Ca", 0.0738, 0.4236, 0.1178], ["Ca", 0.2544, 0.8816, 0.6634], ["O", 0.2682, 0.5261, 0.2178], ["O", 0.8975, 0.4446, 0.0047], ["O", 0.6615, 0.3075, 0.1803], ["O", 0.5912, 0.2185, 0.6584], ["O", 0.4865, 0.8416, 0.4767], ["Si", 0.9323, 0.7089, 0.7721], ["O", 0.3322, 0.0789, 0.2284], ["Ca", 0.0764, 0.8804, 0.8885], ["O", 0.7834, 0.2452, 0.0126], ["Ca", 0.5698, 0.5, 0.201], ["O", 0.7554, 0.8772, 0.3284], ["O", 0.2067, 0.9657, 0.4986], ["Si", 0.089, 0.6469, 0.9997], ["O", 0.909, 0.3164, 0.5383], ["O", 0.6376, 0.8066, 0.9945], ["O", 0.2781, 0.9517, 0.8456], ["Si", 0.6691, 0.5586, 0.4296], ["Ca", 0.1152, 0.5984, 0.3087], ["O", 0.0278, 0.7941, 0.7186], ["N", 0.2577, 0.7148, 0.5792], ["Ca", 0.8496, 0.5522, 0.1811], ["O", 0.0283, 0.6231, 0.1182], ["Ca", 0.3869, 0.464, 0.4255], ["O", 0.0699, 0.1896, 0.3239], ["O", 0.4226, 0.2897, 0.5185], ["O", 0.2963, 0.1719, 0.7946], ["O", 0.8105, 0.7702, 0.7746], ["O", 0.9184, 0.5916, 0.7109], ["Ca", 0.2848, 0.3401, 0.6701], ["Ca", 0.9725, 0.1055, 0.9081], ["Ca", 0.7791, 0.3252, 0.3868], ["Ca", 0.5659, 0.7915, 0.3171], ["O", 0.9892, 0.4517, 0.2827], ["Ca", 0.8066, 0.9551, 0.1571], ["O", 0.9243, 0.061, 0.4487], ["Si", 0.5487, 0.0895, 0.0191], ["O", 0.6162, 0.2167, 0.4281], ["O", 0.4484, 0.6871, 0.9502], ["Si", 0.4211, 0.9803, 0.2032], ["Si", 0.8263, 0.7667, 0.3788], ["Ca", 0.5754, 0.3904, 0.9624], ["O", 0.179, 0.1028, 0.9702], ["O", 0.8361, 0.0444, 0.7698], ["Ca", 0.0478, 0.9068, 0.415], ["O", 0.4051, 0.4559, 0.0577], ["O", 0.0912, 0.0523, 0.7704]]}, "run_times": ["r²SCAN and HSE06 on the channel's crystal in our DFT code (8 atoms): 28 s on 16 vCPUs (AMD EPYC).", "melt and quench of the insulator on the channel with PET-MAD, 10 runs (256 atoms): 764 to 1,571 s each on 16 vCPUs (AMD EPYC, Intel Xeon).", "r²SCAN relaxation of the stack in our DFT code, 10 runs (256 atoms): 234 to 544 s each on 16 vCPUs (AMD EPYC, Intel Xeon).", "melt, quench and vibrations of the glass with PET-MAD, on its energy's gradient, 6 runs (112 atoms): 4,088 to 4,231 s each on 4 vCPUs (AMD EPYC).", "r²SCAN relaxation of the glass in our DFT code, 6 runs (112 atoms): 203 to 753 s each on 16 vCPUs (AMD EPYC, Intel Xeon).", "levels of the glass in our DFT code, once with HSE06 and twice with dielectric-dependent PBE0, 6 runs (112 atoms): 311 to 1,165 s each on 16 vCPUs (AMD EPYC, Intel Xeon)."]}